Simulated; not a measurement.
{"property": "core-level binding energies and their shifts (XPS)", "surface": "amorphous HfO₂ with 6.7 OH per nm²", "species": "SiCl2 (silicon dichloride), adsorbed whole. Its Si is bonded to 1 O of the surface. It accepts 2 hydrogen bonds. Within the slab 1 O–H bond opened and 1 O–H bond formed.", "structure_from": "r²SCAN+rVV10 in our DFT code relaxed it, after a search with a learned potential. It's the lowest structure found in which the adsorbate stays whole, and its reactions, which may lead lower, weren't searched for. In that functional it lies at -2.08 eV from the clean slab and the free adsorbate.", "series": ["Core levels after adsorption of SiCl2 on hydroxylated amorphous oxides, changing the oxide"], "slab": "The slab was cut from a glass that the learned potential PET-MAD-S 1.6 quenched from the melt, and that r²SCAN+rVV10 relaxed to zero stress. Its lower part is held, and carries three split water molecules. That potential placed the water, and annealed the slab, and r²SCAN+rVV10 then chose among several forms. Here its cell has 63 O, 28 Hf, 14 H, Si and 2 Cl in all, on 1.19 nm², which makes 0.84 of the added species per nm². This is one patch of 1.2 nm² of one glass, whose sites differ from each other and from other patches'.", "definition": "A binding energy is the energy that takes one electron out of that atom's core shell, with the other electrons relaxed and the nuclei held, as in the main line of an X-ray photoelectron spectrum (XPS). It counts from the clean face's vacuum level, with the substrate's own lines held where they are on the clean face, as spectra are aligned in practice. A measured spectrum counts from the sample's Fermi level, and so lies several eV lower, so it's the distances between the lines here, the substrate's included, that compare with one. A shift is this line less the other, so that a positive one is a higher binding energy. Its initial-state part is the change in the depth of the shell's Kohn–Sham level without a hole, and its final-state part is the rest, which is negative where the hole is better screened. Satellites, multiplets and vibrations are left out.", "method": "Plane-wave PAW DFT in VASP 6.6.1, in r²SCAN, HSE06 and PBEsol, all on that one structure, with a cutoff of 450 eV, real-space projectors, Gaussian smearing of 0.05 eV, the Γ point, and the Coulomb kernel cut off across the vacuum. The PAW files are O, Hf_sv_GW, H, Si_GW and Cl_GW. Each energy is the difference of two self-consistent total energies, with and without the hole (ΔSCF). The hole is spherical and has no spin, and the rest of the core is frozen. The runs have no spin. The electron leaves the slab. Our own classical correction turns the thin slab, with a hole in every cell, into a thick solid with one hole. It treats the hole as a charge in a layered dielectric (after Komsa and Pasquarello, Phys. Rev. Lett. 110, 095505, 2013), whose permittivity is the slab's own answer to a field in r²SCAN. With a hole the bands' fillings are held, with few or no empty bands, so VASP's warnings of too few bands and of their order are expected. The energy is minimised until a step gains under 3 meV, or for at most 16 steps (twice, if those still gain over 30), in PBEsol from the ground state's orbitals, and then in each other functional from the last one's. That aims at the state which grows out of the ground state, though where the hole pulls an empty level down, electrons can drift into it. Charges are Bader's, from critic2, and count the hole's own. They're only a rough guide to a shift, since a hole makes its atom's basin swell, and the border between two atoms of one element moves easily. So a species' gain of Bader electrons overstates what the hole draws from the slab, most of all where its atom is bonded to the surface. A bond here is a distance within about 0.4 Å of the sum of two covalent radii.", "scale": "The calculation gives only differences, so each functional is made to match one measured line of each element, which no shift depends on: Si 2p3/2 at 107.1 eV in SiH4 gas (our estimate from the 107.3 eV that Ozaki et al., 2016 give for Si 2p, which we take for the doublet's centre); Cl 2p3/2 at 207.39 eV in HCl gas (as given by Beach, 1985); O 1s at 539.9 eV in H2O gas (as given by Ozaki et al., 2016); Hf 4f7/2 at 14.2 eV from the Fermi level in hafnium (as given by the X-Ray Data Booklet), with HSE06 made to match r²SCAN on HfCl4 gas instead. ", "known_errors": "Our lab check was on OH, water and small molecules on oxides, half of them on TiO₂. r²SCAN missed 14 measured shifts between two lines of one element in one sample by 0.30 eV on average, or 11% of their mean size (HSE06 by 0.31 eV and PBEsol by 0.29 eV), and by 1.1 at most, and had the right sign in 14 of the 14 of 0.2 eV or more. It missed 4 distances between lines of unlike elements by 0.34 eV on average, or 0.16% (HSE06 by 0.26 eV and PBEsol by 0.53 eV), and by 0.5 at most. That met our own marks. It had no case like this one, with such a species on this sort of substrate, so these values' errors may be larger. The scale of Hf is set in a metallic crystal, and carries over to other materials less well. On such scales r²SCAN's binding energies of gases were off from measurements by -0.1 to +0.1 eV for Sn, -1.2 to -0.3 eV for Ti, -1.1 to -0.3 eV for Cr, +0.3 to +0.4 eV for Fe and +0.2 to +0.9 eV for Co (at most 0.3%), and no other element was tested. A distance between such a line and another element's has that error too, and shifts between like compounds should be surer. On the molecules by which we chose the PAW files, r²SCAN's shifts differed on average from those of all-electron PySCF, whose whole core relaxes, by 0.18 eV for Si (7%; 6 molecules; 0.11 eV in the final-state part alone), 0.09 eV for Cl (3%; 7 molecules; 0.03 eV in the final-state part alone), 0.03 eV for O (2%; 8 molecules; 0.05 eV in the final-state part alone) and 0.04 eV for Hf (2%; 3 molecules; 0.25 eV in the final-state part alone). In tests on a few insulators and semiconductors, a line moved by 0.03 eV on average and 0.16 at most with the holes twice as far apart, at the same coverage (21 holes, in PBEsol); by 0.03 eV on average and 0.10 at most with a thicker slab (9 holes, in PBEsol); by 0.01 eV on average and 0.08 at most with a finer k-mesh (15 holes, in PBEsol); by 0.03 eV on average and 0.13 at most with a cutoff of 600 eV and exact projectors (9 holes, in r²SCAN). Between our thin slabs of one compound, the distance of the substrate's own lines from each other varies by up to about 0.4 eV (0.7 in SrTiO₃). No shift of a surface species from a free molecule was checked against measurements, and such a one also has the error of the face's vacuum level. The lines are for this coverage, and include the field of the species in the other cells. In three PBEsol tests outside metals, a quarter of the coverage moved a line by 0.14 to 0.37 eV, or 14 to 27% of the species' change to the vacuum level. A line also depends on its structure: bonds 0.02 Å shorter moved one molecule's Hf 4f by 0.22 eV.", "substrate": {"about": "Its own lines are of a hole on one atom near the clean slab's middle, which is only 6 Å under its outermost atoms, moved by their initial-state shifts to the mean of that element's atoms there.", "binding_energy_eV": {"Hf 4f7/2": {"r²SCAN": 20.53, "HSE06": 20.5, "PBEsol": 20.19}, "O 1s": {"r²SCAN": 534.35, "HSE06": 534.35, "PBEsol": 534.51}}, "standard_deviation_of_those_atoms'_levels_in_r²SCAN_eV": {"Hf": 0.2, "O": 0.3}, "electronic_permittivity_in_the_slab's_middle_in_r²SCAN": 4.4, "change_of_the_vacuum_level_from_the_clean_face's_in_r²SCAN_eV": 1.16}, "lines": [{"line": "Si 2p3/2", "atom": "Si1", "which_is": "Si in SiCl2, bonded to 2 Cl, and to O of the surface", "atoms_like_it_with_itself": 1, "bond_lengths_ang": {"Cl": [2.12, 2.31], "surface O": [1.66]}, "height_over_the_clean_face's_outermost_heavy_atom_ang": -0.1, "binding_energy_eV": {"r²SCAN": 105.3, "HSE06": 105.4, "PBEsol": 105.3}, "shifts": [{"from": "free SiCl2's Si bonded to 2 Cl", "eV": {"r²SCAN": -3.93, "HSE06": -4.02, "PBEsol": -3.93}, "initial-state_part_in_r²SCAN_eV": -2.29, "final-state_part_in_r²SCAN_eV": -1.64}], "in_r²SCAN": {"bader_charge_without_and_with_the_hole_e": [1.67, 1.6], "species'_gain_of_bader_electrons_with_the_hole": 0.4, "correction_for_the_hole's_images_already_included_eV": 2.88}}, {"line": "Cl 2p3/2", "atom": "Cl2", "which_is": "Cl in SiCl2, bonded to Si", "atoms_like_it_with_itself": 2, "bond_lengths_ang": {"Si": [2.12]}, "height_over_the_clean_face's_outermost_heavy_atom_ang": 1.6, "binding_energy_eV": {"r²SCAN": 202.93, "HSE06": 202.9, "PBEsol": 202.94}, "shifts": [{"from": "free SiCl2's Cl bonded to Si", "eV": {"r²SCAN": -3.21, "HSE06": -3.2, "PBEsol": -3.21}, "initial-state_part_in_r²SCAN_eV": -2.09, "final-state_part_in_r²SCAN_eV": -1.12}], "in_r²SCAN": {"bader_charge_without_and_with_the_hole_e": [-0.78, -0.01], "species'_gain_of_bader_electrons_with_the_hole": 0.18, "range_of_the_like_atoms'_initial-state_shifts_from_this_one_eV": [0.0, 0.19], "correction_for_the_hole's_images_already_included_eV": 3.04}}, {"line": "O 1s", "atom": "O3", "which_is": "surface O bonded to Hf, and to Si of the species", "atoms_like_it_with_itself": 1, "bond_lengths_ang": {"Hf": [2.02], "species Si": [1.66]}, "hydrogen_bonds": ["accepted from O, 1.62 Å from the H"], "height_over_the_clean_face's_outermost_heavy_atom_ang": -1.2, "binding_energy_eV": {"r²SCAN": 534.9, "HSE06": 534.85, "PBEsol": 535.01}, "shifts": [{"from": "the substrate's own line", "eV": {"r²SCAN": 0.55, "HSE06": 0.5, "PBEsol": 0.5}, "initial-state_part_in_r²SCAN_eV": 0.12, "final-state_part_in_r²SCAN_eV": 0.43}], "in_r²SCAN": {"bader_charge_without_and_with_the_hole_e": [-1.48, -0.88], "correction_for_the_hole's_images_already_included_eV": 2.75}}, {"line": "O 1s", "atom": "O4", "which_is": "surface O bonded to 2 H and Hf", "atoms_like_it_with_itself": 1, "bond_lengths_ang": {"H": [0.97, 1.01], "Hf": [2.23]}, "hydrogen_bonds": ["donated to O, 1.62 Å from the H", "donated to Cl, 2.31 Å from the H"], "height_over_the_clean_face's_outermost_heavy_atom_ang": -0.1, "binding_energy_eV": {"r²SCAN": 537.83, "HSE06": 537.83, "PBEsol": 537.71}, "shifts": [{"from": "the substrate's own line", "eV": {"r²SCAN": 3.48, "HSE06": 3.48, "PBEsol": 3.19}, "initial-state_part_in_r²SCAN_eV": 1.76, "final-state_part_in_r²SCAN_eV": 1.72}], "in_r²SCAN": {"bader_charge_without_and_with_the_hole_e": [-1.34, -0.87], "correction_for_the_hole's_images_already_included_eV": 2.82}}], "agreement_of_the_functionals": {"shifts_whose_sign_they_agree_on": 4, "shifts_whose_sign_they_disagree_on": 0, "their_mean_span": "0.11 eV, or 4% of the shifts' mean size"}, "clean_face's_top_atoms'_binding_energies_in_r²SCAN_eV": ["O bonded to H and 2 Hf, 2.6 Å deep: 535.39", "O bonded to H and 2 Hf, 1.3 Å deep: 536.52", "O bonded to H and Hf, 1.5 Å deep: 535.20", "O bonded to 3 Hf, 3.4 Å deep: 534.43", "O bonded to 4 Hf, 3.5 Å deep: 533.94", "O bonded to 4 Hf, 3.2 Å deep: 534.44"], "structure": {"about": "In Å, with z along the outward normal. The atoms with lines are numbered, and the rest of the species and the slab's nearest atoms follow.", "cell_ang": [[11.045, 0.0, 0.0], [-0.301, 10.819, 0.0], [0.0, 0.0, 25.0]], "atoms": ["Si1 0.00 0.00 0.00", "Cl2 0.89 -0.89 1.70", "O3 0.05 -1.27 -1.08", "O4 -1.53 -3.04 0.04", "Cl -2.19 -0.14 0.72", "H -1.91 -2.43 0.70", "H -0.81 -2.45 -0.37", "Hf 0.57 -1.78 -2.96", "H -0.37 1.82 -0.88", "H -3.49 -1.35 -0.57", "Hf -2.72 -3.80 -1.69", "H -1.26 -5.46 -0.04", "O -1.06 -3.07 -2.60", "O -1.84 -5.58 -0.80", "O -3.84 -2.01 -1.20", "O 1.00 0.29 -3.45", "O -0.56 2.58 -1.55", "O 2.60 -1.61 -2.75", "H -4.19 2.07 -0.83", "H -1.14 -3.50 -3.54"]}, "run_times": ["the ground state of a slab in VASP, in PBEsol and then r²SCAN and then HSE06, with its answer to a field (108 atoms): 1,606 s on 16 vCPUs (Intel Xeon).", "a core hole of a slab in VASP, in PBEsol and then r²SCAN and then HSE06, 4 runs (108 atoms): 1,374 to 1,560 s each on 16 vCPUs (AMD EPYC, Intel Xeon)."]}